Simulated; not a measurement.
{"formula": "MgTi5Mn4", "space_group": "P4/mmm", "property": "plasma frequency and Fermi velocity", "method": {"name": "r²SCAN", "program": "The DFT code and BoltzTraP2 26.3.1", "known_error": "In our tests on 28 metals, its plasma frequencies missed the measured ones by 13% in the median and were mostly too high, most of all in the magnets Fe and FeSn, at 1.7 and 2.6 times the measured."}, "notes": ["BoltzTraP2 interpolated the bands from 344 irreducible k-points. The sums over the Fermi surface are at 300 K, without spin–orbit coupling. The plasma frequency is Drude's, unscreened. All electrons are taken to have one mean free path λ, which isn't calculated. Correlations that make electrons heavier are left out.", "These are the figures of the magnetic order that is given, and can change much with that order.", "The remaining notes are on the crystal's structure and ground state.", "r²SCAN can give a metal moments that are too large, or that the real one lacks, and can choose the wrong order."], "caution": "The crystal's structure or ground state is in some doubt; see the notes after the results.", "values": {"plasma_frequency_eV": 2.89, "rms_fermi_velocity_1e5_m_per_s": 2.88, "resistivity_times_mean_free_path_1e-16_ohm_m2": 19.1, "lowest_plasma_frequency_eV": 1.92, "highest_plasma_frequency_eV": 3.27, "resistivity_times_mean_free_path_along_best_axis_1e-16_ohm_m2": 14.9, "resistivity_times_mean_free_path_along_worst_axis_1e-16_ohm_m2": 43.6, "spin_polarisation_of_current_percent": -35}, "structure": {"cell": {"a": 3.015, "c": 16.252}, "sites": [["Mg", "1a", 0, 0, 0], ["Ti", "1d", 0.5, 0.5, 0.5], ["Ti", "2h", 0.5, 0.5, 0.1365], ["Ti", "2h", 0.5, 0.5, 0.3103], ["Mn", "2g", 0, 0, 0.2168], ["Mn", "2g", 0, 0, 0.4075]], "relaxed_in": "r²SCAN", "starting_structure": "a calculated one from the Alexandria database"}, "ground_state": {"method": "r²SCAN", "program": "dft", "energy_above_hull_meV_per_atom": 28, "magnetic_order": "ferrimagnetic", "kind_of_order_is_decided_in_this_method": false}, "notes_on_the_results": {"notes": ["The plasma frequency is 3.27 eV in the ab plane and 1.92 along c, with a root mean square of 2.89.", "The resistivity times λ is 14.9 × 10⁻¹⁶ Ω m² in the ab plane and 43.6 along c, with a harmonic mean of 19.1.", "The mean plasma frequency is 1.65 eV for the majority spin and 2.37 eV for the minority spin, which add in squares. In these sums the two spins have 0.10 and 0.47 states per eV and atom, with root-mean-square velocities of 3.85 and 2.61 × 10⁵ m/s. With one relaxation time, the current's spin polarisation is 35%, in favour of the minority spin.", "The remaining notes are on the crystal's structure and ground state.", "The magnetic order is undecided, since the lowest states are too close to rank with confidence."]}, "run_times": {"this_property": ["r²SCAN single point with band energies, 5 runs (10 atoms, 576 k-points, spin-polarised): from 15 s (bands at 63 k-points) to 30 s (bands at 320 k-points) on 16 vCPUs (AMD EPYC), summing to 2.1 min.", "BoltzTraP2, band interpolation and Boltzmann transport, 3 runs (10 atoms): from 5 s (21 bands, 156 irreducible k-points) to 7 s (21 bands, 344 irreducible k-points) on 4 vCPUs (AMD EPYC), summing to 18 s.", "Together these used 35 vCPU-minutes."]}}